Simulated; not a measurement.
{"subject": "γ-InSe with Cl on 3.12% of the Se sites (5.3×10²⁰ cm⁻³)", "series": ["Dopants on 3.12% of the Se sites of γ-InSe (5.3×10²⁰ cm⁻³)", "Cl on Se in γ-InSe"], "host": {"name": "γ-InSe", "space_group": "R3m", "conventional_vectors_ang": {"a": [4.019, 0.0, 0.0], "b": [-2.01, 3.481, 0.0], "c": [0.0, 0.0, 25.252]}, "about": "Its lattice was relaxed beforehand in our DFT code, with r²SCAN+rVV10. It's the bulk layered crystal, and not a monolayer. Where the cell has several layers, only one holds a dopant.", "conduction_edge_at": "Z", "valence_edge_at": "Z"}, "cell": {"about": "One neutral dopant in a periodic cell with the undoped lattice, so the dopants form an ordered array, all of them substitutional, with no pairs, clusters or compensating defects. It doesn't show whether so much can be dissolved, or how much of it would be active in a real sample. In particular, one neutral dopant can't form a negative DX centre by taking another's electron.", "formula": "In32Se31Cl", "nearest_dopants_apart_ang": 12.5, "vectors_ang": [[-8.038, 4.641, 8.417], [-8.038, -4.641, -8.417], [0.0, -9.282, 8.417]]}, "structure": {"method": "r²SCAN+rVV10 in VASP 6.6.1 (our patched build), on a k-mesh of 3×3×3, through Γ, with our own optimiser. PBEsol first relaxed 12 starts with no symmetry in a cell of 64 atoms: the dopant on each of the 2 distinct sites, and on the best one or two, with its neighbours moved out or in, with a bond broken in either of two ways, and shaken. r²SCAN+rVV10 then relaxed the lowest few there, each with the symmetry that it nearly had, and the best once more with no symmetry and a bond stretched. A form with less symmetry is taken only if it's lower by about 0.03 eV. In r²SCAN+rVV10, a dopant whose valence differs from the replaced atom's began with a moment, and unless one is given lost it, or was lower without it. A hybrid's own relaxation, which wasn't run, might trap a carrier that this leaves free.", "site": "Se 3a, beside 3 In (in its layer's upper half, along z)", "point_group": "3m", "keeps_the_site's_symmetry": true, "dopant's_move_ang": 0.23, "bonds_ang": ["In 2.716", "In 2.716", "In 2.716"], "the_replaced_atom's_bonds_ang": ["In 2.645", "In 2.645", "In 2.645"], "atoms_near_the_dopant_ang": ["Cl 0.000 0.000 0.000", "In 2.140 1.236 -1.128", "In 0.000 -2.471 -1.128", "In -2.140 1.236 -1.128", "Se -2.006 -3.455 0.239", "Se 1.989 3.465 0.239", "Se -1.989 3.465 0.240", "Se -3.995 -0.010 0.239", "Se 2.006 -3.455 0.240", "Se 3.995 -0.010 0.239", "Se 1.992 1.150 3.307", "Se 0.000 -2.300 3.307", "Se -1.992 1.150 3.307"]}, "lattice_strain": {"method": "r²SCAN+rVV10 in VASP 6.6.1 (our patched build): the doped cell's stress, less the undoped cell's and corrected for the plane waves' cutoff and the forces left on its atoms, over the host's stiffness. This is the strain that would free the cell, to first order, averaged over the dopant's orientations. It includes the free carriers' own effect. The bands below are at the undoped lattice, and the gap's further change is the undoped host's under this strain, in r²SCAN+rVV10.", "known_error": "Against measured lattices, for 17 dopants in Si, Ge, diamond, GaAs, GaSb and two oxides, the median error in the strain over the dopants' density was 0.25 Å³, or 9%, with every sign right, which passed our check. In those oxides, Nb's in SrTiO₃ was 1% too large, and Sn's in In₂O₃ 37% too small. It has no layered host. ", "by_axis_percent": {"across c": 0.155, "along c": -0.161}, "gap's_further_change_eV": -0.032}, "bands": {"method": "Each method is a self-consistent run in VASP 6.6.1 (our patched build) on the structure above, with a Gaussian smearing of 0.08 eV and no spin–orbit coupling. Our own script unfolds its orbitals by projecting them on the host's Bloch states. A doped cell's band edge is where most of the weight of the host's edge state has gone, so the dopant's own states may lie in the gap beyond it. Where the dopant splits degenerate states, an edge or valley is the mean of those that fold onto one k-point of the cell. Changes are from the same cell with no dopant, and an edge's own shift is against the mean potential at the cores of the host's atoms beyond the dopant's neighbours. A share on an atom is that of the weight within all the atoms' spheres. Carriers count as free where over half of their orbital (or 35%, if that gives a whole number of them) lies on the host's few states nearest the edge, or nearly all on its nearest dozen, and the edge itself holds some. Two filled orbitals that share one such state evenly count as one. The plane waves reach 330 eV, with the PAW files Cl_GW, In_d_GW and Se_GW. The undoped host's Fermi surface for that many carriers comes from fine k-meshes of its primitive cell, in the same method, at 0 K, and gives the rigid bands' values. The unfolded band's shift and slope at 4 pairs of k-points then give the values with the dopant, and those with the same carriers in a uniform background in its place. Those points lie away from the array's Bragg planes, on HSE06's surface for the nearest of 0.5, 1, 2 or 3 carriers in the cell. An ordered array also slows an orbital just by mixing in the host's states that it folds nearby, as a random alloy wouldn't. So the slope is divided by that which the same mixture of up to 14 of the nearest would have in the rigid bands. The Fermi level and the edges keep the array's repulsion between those states, except among nearly level ones, whose mean is taken. The optical mass is ne²/ε₀ωp², with ωp unscreened, so a measured plasma edge lies lower by about √ε∞. It has no enhancement by phonons. None of these functionals has the carriers' dynamical screening, which narrows a real doped crystal's gap, and only the hybrid has part of their exchange. The absorption edge is the lowest vertical transition that the carriers don't block, whether or not it's allowed, with no excitons or band tails. The band that holds no carriers is taken to shift as its edge does. The array folds host states near the conduction edge onto each other, and the dopant's self-consistent potential mixes them. The scattering potential is the root-mean-square matrix element between those that first become nearly level, about 0.76 eV from the edge and 0.94 Å⁻¹ apart, times the cell's volume. Where a second band is nearly level at the same wavevector, the mean includes the element with it too, which may be zero by symmetry. In the Born approximation the rate of scattering between them goes as its square. It isn't a mobility, and says nothing of scattering between other states. It's left out where the dopant mixes them strongly with further levels.", "known_error": "The masses missed our check against measured plasma energies: for 10 pairs of host and dopant, HSE06's median error was 32%, and the meta-GGAs' 19 to 34%. In HSE06, Mo in In₂O₃ got no mass, and counts as a miss. P in Ge was within 1%, Sn in In₂O₃ about 10% too light, C in GaAs 45% too heavy, and Nb in SrTiO₃ 65% too light. Two labs' masses for Al in ZnO themselves differ by a factor of 1.8. The rise of the absorption edge, or of the Fermi level over the valence edge, missed our check: for 10 donors in oxides and GaN, HSE06's was always above the measured one, by a median of 0.24 eV, or 82%, and the meta-GGAs' by 0.23 to 0.29 eV. It had the right order in 39 of the 41 pairs of one lab's samples that differ by over 0.05 eV. The gap's narrowing by carriers missed our check: for Si in β-Ga₂O₃ and Zn in GaAs, HSE06 gave only about 12% of that inferred from measurements, and the meta-GGAs about 5%. In our tests on F in ZnO and Al in Si, a cutoff of 620 eV with finer grids moved the meta-GGAs' change of gap, Fermi level and mass by at most 1%. For Al in 54 atoms of Si, a finer k-mesh moved HSE06's by 3%, 1% and under 1%. The array's shape matters. For 147 dopants in two shapes of cell, scaled to one concentration, r²SCAN's change of gap differed by a median of 0.012 eV (28% of it), and for one in ten by over 0.04 eV, or more than its own size. Between two shapes of cell, for 120 donors and acceptors in r²SCAN, the dopant's effect on the Fermi level differed by a median of 0.006 eV (2% of its depth), and for one in ten by over 0.04 eV (9%). Its effect on the mass differed by under 4% of the mass for nine in ten.", "HSE06, a screened hybrid": {"k_mesh": "2×2×2, shifted off Γ", "spin": "It was run without spin.", "outcome": "Each dopant gives 1 free electron to the host's conduction band, or 5.3×10²⁰ cm⁻³.", "undoped_gap_eV": 1.118, "gap_change_eV": -0.046, "conduction_edge": {"shift_eV": -0.107, "weight_kept_percent": 97, "on_the_dopant_percent": 1.6}, "valence_edge": {"shift_eV": -0.061, "weight_kept_percent": 97, "on_the_dopant_percent": 0.6}, "free_electrons": {"with_the_dopant": {"optical_mass_in_electron_masses": 0.344, "unscreened_plasma_energy_eV": 1.46}, "undoped_in_a_uniform_background": {"gap_change_eV": -0.03, "fermi_level_above_the_conduction_edge_eV": 0.82, "absorption_edge's_rise_eV": 0.898, "optical_mass_in_electron_masses": 0.327, "unscreened_plasma_energy_eV": 1.5}, "undoped_with_rigid_bands": {"fermi_level_above_the_conduction_edge_eV": 0.804, "absorption_edge's_rise_eV": 0.912, "optical_mass_in_electron_masses": 0.329, "optical_mass_by_axis": {"across c": 0.335, "along c": 0.319}, "unscreened_plasma_energy_eV": 1.49, "states_at_the_fermi_level_per_eV_cm3": 4.6e+21}}, "band_at_the_fermi_surface": {"slope_over_the_undoped_band's": 0.96, "at_each_pair_of_k_points": [0.93, 0.96, 0.98, 0.95], "with_only_the_seven_nearest_put_down_to_the_array": 0.96, "with_the_array's_own_slowing": 0.96, "weight_kept_percent": 96, "on_the_dopant_percent": 2.7, "mostly_in_its_shell": "p", "on_the_replaced_atom_when_undoped_percent": 1.2}, "scattering_potential_for_electrons_eV_ang3": 110.0, "notes": ["It's given no Fermi level with the dopant, since in such layered cells the sampled k-points often disagree with the cell's own k-mesh. Its mass rests on the same points, and so is uncertain."]}, "r²SCAN, a meta-GGA": {"k_mesh": "4×4×4, shifted off Γ", "spin": "It was run without spin.", "outcome": "Each dopant gives 1 free electron to the host's conduction band, or 5.3×10²⁰ cm⁻³.", "undoped_gap_eV": 0.809, "gap_change_eV": -0.028, "conduction_edge": {"shift_eV": -0.084, "weight_kept_percent": 97, "on_the_dopant_percent": 1.4}, "valence_edge": {"shift_eV": -0.055, "weight_kept_percent": 97, "on_the_dopant_percent": 0.6}, "free_electrons": {"with_the_dopant": {"optical_mass_in_electron_masses": 0.364, "unscreened_plasma_energy_eV": 1.42}, "undoped_in_a_uniform_background": {"gap_change_eV": -0.005, "fermi_level_above_the_conduction_edge_eV": 0.77, "absorption_edge's_rise_eV": 0.872, "optical_mass_in_electron_masses": 0.343, "unscreened_plasma_energy_eV": 1.46}, "undoped_with_rigid_bands": {"fermi_level_above_the_conduction_edge_eV": 0.771, "absorption_edge's_rise_eV": 0.879, "optical_mass_in_electron_masses": 0.344, "optical_mass_by_axis": {"across c": 0.356, "along c": 0.322}, "unscreened_plasma_energy_eV": 1.46, "states_at_the_fermi_level_per_eV_cm3": 4.9e+21}, "rigid_bands'_change_with_spin_orbit_coupling": {"fermi_level's_depth_eV": -0.004, "optical_mass_percent": 1}}, "band_at_the_fermi_surface": {"slope_over_the_undoped_band's": 0.94, "at_each_pair_of_k_points": [0.91, 0.95, 0.97, 0.93], "with_only_the_seven_nearest_put_down_to_the_array": 0.94, "with_the_array's_own_slowing": 0.94, "weight_kept_percent": 95, "on_the_dopant_percent": 2.8, "mostly_in_its_shell": "p", "on_the_replaced_atom_when_undoped_percent": 1.1}, "scattering_potential_for_electrons_eV_ang3": 84.0, "notes": ["It's given no Fermi level with the dopant, since in such layered cells the sampled k-points often disagree with the cell's own k-mesh. Its mass rests on the same points, and so is uncertain."]}, "TASK, a meta-GGA made for band gaps": {"k_mesh": "4×4×4, shifted off Γ", "spin": "It was run without spin.", "outcome": "Each dopant gives 1 free electron to the host's conduction band, or 5.3×10²⁰ cm⁻³.", "undoped_gap_eV": 1.483, "gap_change_eV": -0.043, "conduction_edge": {"shift_eV": -0.102, "weight_kept_percent": 96, "on_the_dopant_percent": 1.7}, "valence_edge": {"shift_eV": -0.06, "weight_kept_percent": 97, "on_the_dopant_percent": 0.5}, "free_electrons": {"with_the_dopant": {"optical_mass_in_electron_masses": 0.43, "unscreened_plasma_energy_eV": 1.3}, "undoped_in_a_uniform_background": {"gap_change_eV": -0.018, "fermi_level_above_the_conduction_edge_eV": 0.687, "absorption_edge's_rise_eV": 0.805, "optical_mass_in_electron_masses": 0.391, "unscreened_plasma_energy_eV": 1.37}, "undoped_with_rigid_bands": {"fermi_level_above_the_conduction_edge_eV": 0.687, "absorption_edge's_rise_eV": 0.823, "optical_mass_in_electron_masses": 0.396, "optical_mass_by_axis": {"across c": 0.401, "along c": 0.388}, "unscreened_plasma_energy_eV": 1.36, "states_at_the_fermi_level_per_eV_cm3": 4.5e+21}}, "band_at_the_fermi_surface": {"slope_over_the_undoped_band's": 0.92, "at_each_pair_of_k_points": [0.86, 0.92, 0.97, 0.9], "with_only_the_seven_nearest_put_down_to_the_array": 0.89, "with_the_array's_own_slowing": 0.87, "weight_kept_percent": 88, "on_the_dopant_percent": 3.5, "mostly_in_its_shell": "p", "on_the_replaced_atom_when_undoped_percent": 1.1}, "scattering_potential_for_electrons_eV_ang3": 63.0, "notes": ["It's given no Fermi level with the dopant, since in such layered cells the sampled k-points often disagree with the cell's own k-mesh. Its mass rests on the same points, and so is uncertain."]}, "LAK, a meta-GGA made for gaps and bonding": {"k_mesh": "4×4×4, shifted off Γ", "spin": "It was run without spin.", "outcome": "Each dopant gives 1 free electron to the host's conduction band, or 5.3×10²⁰ cm⁻³.", "undoped_gap_eV": 1.15, "gap_change_eV": -0.043, "conduction_edge": {"shift_eV": -0.098, "weight_kept_percent": 96, "on_the_dopant_percent": 1.7}, "valence_edge": {"shift_eV": -0.055, "weight_kept_percent": 97, "on_the_dopant_percent": 0.5}, "free_electrons": {"with_the_dopant": {"optical_mass_in_electron_masses": 0.375, "unscreened_plasma_energy_eV": 1.4}, "undoped_in_a_uniform_background": {"gap_change_eV": 0.0, "fermi_level_above_the_conduction_edge_eV": 0.65, "absorption_edge's_rise_eV": 0.744, "optical_mass_in_electron_masses": 0.351, "unscreened_plasma_energy_eV": 1.44}, "undoped_with_rigid_bands": {"fermi_level_above_the_conduction_edge_eV": 0.649, "absorption_edge's_rise_eV": 0.744, "optical_mass_in_electron_masses": 0.352, "optical_mass_by_axis": {"across c": 0.369, "along c": 0.322}, "unscreened_plasma_energy_eV": 1.44, "states_at_the_fermi_level_per_eV_cm3": 5.2e+21}}, "band_at_the_fermi_surface": {"slope_over_the_undoped_band's": 0.94, "at_each_pair_of_k_points": [0.94, 0.96, 0.96, 0.91], "with_only_the_seven_nearest_put_down_to_the_array": 0.94, "with_the_array's_own_slowing": 0.94, "weight_kept_percent": 95, "on_the_dopant_percent": 2.2, "mostly_in_its_shell": "p", "on_the_replaced_atom_when_undoped_percent": 1.2}, "scattering_potential_for_electrons_eV_ang3": 92.0, "notes": ["It's given no Fermi level with the dopant, since in such layered cells the sampled k-points often disagree with the cell's own k-mesh. Its mass rests on the same points, and so is uncertain."]}, "agreement": "The methods agree on the number of free carriers. At the undoped lattice the gap narrows in HSE06, r²SCAN, TASK and LAK. Against the rigid bands', the optical mass changes by no more than 8% in HSE06, r²SCAN and LAK, and rises in TASK. That difference may be due to the correction for the array, rather than to the functionals."}, "run_times": ["PBEsol relaxation of a doped cell in VASP, 12 runs (64 atoms): 339 to 610 s each on 8 vCPUs (AMD EPYC, Intel Xeon).", "r²SCAN+rVV10 relaxation of a doped cell in VASP, 4 runs (64 atoms): 916 to 3,745 s each on 32 vCPUs (AMD EPYC, Intel Xeon).", "r²SCAN bands of the doped cell in VASP (64 atoms): 2,106 s on 32 vCPUs (AMD EPYC).", "r²SCAN+rVV10 stress of the doped cell in VASP (64 atoms): 3,009 s on 32 vCPUs (AMD EPYC).", "r²SCAN+rVV10 stress of the undoped cell in VASP (64 atoms): 1,650 s on 32 vCPUs (AMD EPYC).", "r²SCAN bands of the undoped cell in VASP (64 atoms): 1,697 s on 32 vCPUs (Intel Xeon).", "r²SCAN bands of the undoped cell with carriers in a uniform background in VASP (64 atoms): 1,318 s on 32 vCPUs (AMD EPYC).", "TASK bands of the doped cell in VASP (64 atoms): 1,205 s on 32 vCPUs (Intel Xeon).", "TASK bands of the undoped cell in VASP (64 atoms): 1,216 s on 32 vCPUs (Intel Xeon).", "TASK bands of the undoped cell with carriers in a uniform background in VASP (64 atoms): 1,594 s on 32 vCPUs (AMD EPYC).", "LAK bands of the doped cell in VASP (64 atoms): 1,410 s on 32 vCPUs (Intel Xeon).", "LAK bands of the undoped cell in VASP (64 atoms): 1,648 s on 32 vCPUs (AMD EPYC).", "LAK bands of the undoped cell with carriers in a uniform background in VASP (64 atoms): 1,349 s on 32 vCPUs (AMD EPYC).", "HSE06 bands of the doped cell in VASP (64 atoms): 11,911 s on 32 vCPUs (AMD EPYC).", "HSE06 bands of the undoped cell in VASP (64 atoms): 9,589 s on 32 vCPUs (AMD EPYC).", "HSE06 bands of the undoped cell with carriers in a uniform background in VASP (64 atoms): 13,246 s on 32 vCPUs (Intel Xeon)."]}